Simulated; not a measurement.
{"material": "amorphous Ge₄₉Sb₇Se₂₂Te₂₂", "family": "selector and phase-change alloys", "design": {"base": "Ge", "second": "Te", "second_percent": 22, "third": "Se", "third_percent": 22, "fourth": "Sb", "fourth_percent": 7}, "nominal_atomic_percent": {"Ge": 49.0, "Sb": 7.0, "Se": 22.0, "Te": 22.0}, "method": "One cell of this glass, which learned potentials quenched from the melt and DFT then relaxed. One cell's values scatter about the glass's. The melts were cooled under a load, which was chosen to bring six trial glasses near their measured densities. So fast a quench leaves more disorder than a real glass has, and the composition may really crystallise or unmix. VASP then calculated the cells in r²SCAN+rVV10 at one k-point, without spin. A cell counts as relaxed if no force is over 0.15 eV/Å. A learned potential proposes how the ions follow a strain or a field, and directions in which it slides are pinned. That can leave one cell's modulus a fifth too high. The moduli are Voigt's averages, an upper bound. Neighbours are counted within 0.4 Å of the sum of their covalent radii but not across four-membered rings, and their means are over the atoms. The mean bond length averages each kind of bond's median. The formation energy is from the elements' crystals and molecules, whose runs had their own cutoff and k-meshes, with no correction. The electrons' responses are plain r²SCAN's. The spectrum is of independent electrons on a finer mesh, with the empty bands raised by HSE06's shift. Tauc's line is fitted where α is 100,000 to 400,000 per cm. The index is at 1550 nm, from that spectrum alone. The index leaves out the defects' absorption, below the Tauc gap or under 0.25 eV in r²SCAN. A nearly gapless cell's index can be a fifth from the others'.", "check_against_measurements": {"summary": "Against measurements on chalcogenide films and glasses, this method's mean error, and its root-mean-square error in a change, were: density 3% low and 4% (32 cases, and 1 with no value); Young's modulus 14% low and 20% (32 cases); index 7% high and 11% (18 cases); dielectric constant κ 4% high and 24% (8 cases, and 2 with no value); Tauc gap 22% low and 29% (27 cases). Over amorphous materials of all sorts, they were 1% high and 2% for 50 bond lengths, and 1% high and 13% for 53 coordination numbers. Between like materials the Tauc gap did no better than predicting no change. There were too few cases to judge dielectric constant κ. No formation energy or thermal conductivity was compared.", "properties": {"density": {"bar": "met", "least_change_taken_as_resolved": "10%"}, "Young's modulus": {"bar": "missed, with an error in a change of 20%, against a bar of 13% and 44% for predicting no change", "least_change_taken_as_resolved": "22%"}, "refractive index": {"bar": "missed, with an error in a change of 11%, against a bar of 3.5% and 22% for predicting no change", "least_change_taken_as_resolved": "13%"}, "mean bond length": {"bar": "missed, with an error in a change of 2.7% among films, against a bar of 2% and 22% for predicting no change", "least_change_taken_as_resolved": "4%"}, "mean coordination number": {"bar": "missed, with an error in a change of 13% (15% among films), against a bar of 10% and 69% for predicting no change", "least_change_taken_as_resolved": "17%"}}, "failed": {"Tauc gap, between like materials": "an error in a change of 29%, against a bar of 9% and 24% for predicting no change"}}, "atoms_in_the_cell": {"Ge": 49, "Sb": 8, "Se": 22, "Te": 22}, "density_g_per_cm3": 5.273, "youngs_modulus_gpa": 31.53, "mean_coordination": 3.149, "mean_bond_length_angstrom": 2.616, "formation_energy_ev_per_atom": -0.002, "refractive_index": 4.393, "tauc_gap_ev": 0.6, "bulk_modulus_gpa": 24.687, "shear_modulus_gpa": 12.248, "hse06_gap_between_levels_at_gamma_ev": 0.631, "failures": ["It gave no response to a field. Its gap in r²SCAN is under 0.25 eV, which is too narrow for a finite field."], "structure_from_the_learned_potential": {"cubic_cell_side_angstrom": 14.283, "positions_angstrom": {"Ge": [[11.169, 6.592, 8.636], [13.933, 0.583, 6.358], [13.142, 8.262, 11.086], [10.678, 5.252, 12.726], [1.948, 9.754, 8.275], [13.844, 6.935, 0.053], [0.997, 11.428, 5.519], [10.252, 1.257, 5.043], [5.616, 7.594, 4.031], [1.483, 7.225, 8.397], [12.026, 11.714, 4.523], [0.3, 10.956, 2.144], [0.489, 9.7, 12.276], [8.257, 7.907, 6.858], [1.546, 3.584, 0.282], [4.328, 14.096, 0.221], [0.683, 2.253, 10.124], [6.958, 11.842, 2.137], [6.532, 5.437, 3.241], [4.989, 0.505, 8.522], [4.925, 0.49, 4.219], [7.651, 12.347, 6.248], [9.736, 8.239, 10.045], [11.785, 3.374, 4.949], [10.733, 5.593, 4.004], [13.913, 4.469, 10.698], [8.165, 5.92, 1.352], [3.925, 7.537, 5.846], [13.765, 8.523, 4.479], [4.84, 5.718, 7.133], [6.95, 9.486, 1.273], [11.515, 3.856, 10.846], [3.442, 5.812, 9.157], [8.536, 7.926, 12.288], [11.149, 3.608, 0.184], [11.612, 11.89, 0.522], [11.884, 7.418, 12.996], [0.874, 12.899, 0.444], [3.691, 1.044, 12.425], [2.049, 12.42, 7.641], [1.77, 4.335, 4.816], [10.101, 8.843, 13.921], [4.461, 11.875, 11.464], [13.436, 3.513, 1.207], [7.275, 5.7, 7.257], [9.616, 0.128, 2.815], [4.674, 3.726, 3.056], [13.602, 6.541, 9.386], [7.464, 12.274, 10.388]], "Sb": [[8.004, 5.413, 12.927], [5.224, 3.085, 11.62], [6.945, 13.576, 0.102], [9.313, 0.801, 8.89], [10.38, 4.04, 8.407], [9.729, 1.562, 13.429], [9.25, 8.284, 2.094], [4.138, 7.098, 12.96]], "Se": [[7.483, 0.505, 10.687], [13.261, 10.292, 6.276], [7.913, 9.196, 8.812], [9.711, 4.133, 2.076], [4.136, 9.47, 7.199], [14.194, 13.362, 8.291], [11.535, 13.96, 6.276], [1.717, 9.739, 3.816], [7.229, 9.111, 5.07], [9.731, 11.17, 13.461], [2.864, 5.369, 2.851], [1.123, 8.774, 0.148], [3.307, 13.891, 10.468], [9.193, 12.057, 3.088], [0.789, 5.364, 12.848], [1.615, 6.725, 5.973], [12.534, 9.714, 2.585], [7.882, 4.712, 9.289], [5.135, 6.609, 10.631], [11.173, 0.142, 0.846], [4.864, 8.57, 2.006], [14.211, 12.884, 3.866]], "Te": [[3.161, 3.222, 9.547], [8.211, 4.488, 5.103], [2.973, 0.752, 2.216], [11.619, 10.073, 10.089], [4.289, 3.555, 5.828], [13.437, 2.065, 3.366], [11.632, 1.268, 11.351], [10.823, 7.8, 6.349], [7.754, 0.846, 6.241], [7.431, 1.327, 1.963], [1.131, 1.546, 12.785], [2.783, 9.751, 10.887], [3.11, 0.343, 6.437], [4.572, 4.424, 13.993], [13.667, 12.073, 12.624], [13.413, 5.881, 2.411], [6.328, 9.302, 12.91], [13.234, 3.306, 7.19], [5.731, 12.21, 8.249], [9.571, 12.328, 8.638], [3.302, 11.733, 14.066], [5.31, 12.104, 4.167]]}}, "structure_relaxed_by_dft": {"cubic_cell_side_angstrom": 14.192, "positions_angstrom": {"Ge": [[11.063, 6.64, 8.573], [13.764, 0.661, 6.237], [12.955, 8.235, 11.066], [10.37, 5.138, 12.66], [1.749, 9.716, 8.269], [13.889, 6.816, 14.115], [0.935, 11.31, 5.484], [10.118, 1.447, 4.892], [5.483, 7.606, 4.015], [1.401, 7.218, 8.351], [11.808, 11.353, 4.643], [0.131, 10.94, 2.047], [0.449, 9.677, 12.146], [8.053, 7.97, 6.833], [2.001, 3.277, 0.91], [4.543, 14.1, 0.345], [0.481, 2.12, 10.142], [6.994, 11.879, 1.941], [6.419, 5.418, 3.33], [4.935, 0.5, 8.435], [4.823, 0.542, 4.036], [7.75, 12.264, 6.374], [9.646, 8.223, 10.022], [11.794, 3.492, 4.872], [10.756, 5.677, 3.867], [13.764, 4.465, 10.704], [8.022, 5.813, 1.441], [3.776, 7.505, 5.807], [13.688, 8.376, 4.49], [4.725, 5.718, 7.14], [6.956, 9.479, 1.273], [11.39, 3.84, 10.827], [3.379, 5.858, 9.22], [8.494, 7.858, 12.269], [11.084, 3.483, 0.157], [12.078, 11.73, 0.279], [11.82, 7.161, 12.941], [0.928, 13.257, 0.056], [3.834, 0.864, 12.295], [1.967, 12.353, 7.624], [1.665, 4.073, 4.897], [10.131, 8.628, 13.929], [4.372, 11.712, 11.33], [13.474, 3.477, 1.074], [7.153, 5.744, 7.227], [9.735, 0.174, 2.676], [4.77, 3.515, 3.215], [13.462, 6.518, 9.375], [7.361, 12.514, 10.503]], "Sb": [[7.569, 5.449, 12.968], [5.13, 2.985, 11.389], [7.177, 13.364, 13.907], [9.408, 0.879, 8.624], [10.322, 4.071, 8.367], [9.808, 1.244, 13.305], [9.157, 8.138, 2.15], [4.774, 6.809, 13.261]], "Se": [[7.493, 0.837, 10.482], [13.217, 10.085, 6.394], [7.73, 9.15, 8.88], [9.694, 4.077, 2.112], [3.917, 9.489, 7.088], [14.031, 13.38, 8.204], [11.324, 14.129, 6.3], [1.638, 9.595, 3.832], [6.955, 9.23, 5.124], [9.962, 10.979, 13.558], [2.827, 5.048, 2.837], [1.012, 8.866, 0.153], [3.215, 13.727, 10.311], [9.058, 12.135, 3.198], [0.875, 5.268, 12.68], [1.509, 6.547, 5.939], [12.284, 9.647, 2.694], [7.838, 4.734, 9.239], [5.15, 6.556, 10.658], [11.536, 14.19, 0.756], [4.809, 8.633, 1.977], [13.86, 12.757, 3.962]], "Te": [[2.93, 3.251, 9.485], [8.202, 4.56, 5.14], [2.541, 0.935, 2.283], [11.523, 10.097, 9.998], [4.24, 3.425, 6.002], [13.372, 2.073, 3.331], [11.664, 1.198, 11.064], [10.613, 7.88, 6.291], [7.642, 0.834, 6.165], [7.626, 1.334, 1.543], [1.296, 1.513, 12.814], [2.717, 9.472, 10.831], [3.141, 0.254, 6.251], [4.603, 3.829, 14.056], [13.705, 12.143, 12.138], [13.432, 5.859, 2.32], [6.405, 9.463, 12.845], [13.21, 3.388, 7.142], [5.712, 12.124, 8.258], [9.468, 12.266, 8.649], [3.271, 11.826, 13.887], [5.052, 12.074, 3.681]]}}, "run_times": ["melt and quench on a learned NEP in LAMMPS, and an anneal on PET-MAD-S 1.6, 6 runs (99 to 101 atoms): 691 to 1,623 s each on 4 vCPUs (AMD EPYC, Intel Xeon).", "r²SCAN+rVV10 relaxation in VASP, 6 runs (99 to 101 atoms): 307 to 1,176 s each on 16 vCPUs (AMD EPYC, Intel Xeon).", "r²SCAN response to a field in VASP, 3 runs (99 to 101 atoms): 3,319 to 5,320 s each on 16 vCPUs (AMD EPYC).", "r²SCAN+rVV10 force constants in VASP, 3 runs (99 to 101 atoms): 581 to 752 s each on 16 vCPUs (AMD EPYC).", "r²SCAN+rVV10 elastic constants in VASP, 6 runs (99 to 101 atoms): 579 to 1,369 s each on 16 vCPUs (AMD EPYC, Intel Xeon).", "HSE06 levels in VASP, 4 runs (99 to 101 atoms): 213 to 296 s each on 16 vCPUs (AMD EPYC, Intel Xeon).", "r²SCAN optical spectrum in VASP, 4 runs (99 to 101 atoms): 375 to 764 s each on 16 vCPUs (AMD EPYC, Intel Xeon).", "r²SCAN response to a field in VASP, with no result: 96 s on 16 vCPUs (AMD EPYC)."]}